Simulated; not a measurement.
{"formula": "TlMnBr2F", "space_group": "P4/mmm", "property": "relaxed structure and formation energy", "method": {"name": "r²SCAN+U+rVV10 (U = 1.7 eV on Mn)", "program": "our DFT code", "known_error": "On oxides and halides with a U in our tests, it missed measured formation enthalpies by 0.03 eV per atom and volumes by 2% on average. Its competing phases and elements may have used any of our builds. Put on one zero, their energies agreed within 0.13 meV per atom in nine of ten, but about one magnetic run in fifty ended in another state."}, "notes": ["A learned potential took the relaxation's first steps, and DFT finished it. No distortion of lower symmetry was looked for, except any that an order of spins or orbitals brings, so the crystal may be unstable against one.", "The values with spin–orbit coupling rest on a further run, with no atom moved and the spins started along c. All the others leave it out. In our tests on six compounds, our DFT code and VASP differed by 0.01 eV per atom on average in the coupling's effect on the formation energy.", "The hull is built from a list of measured and predicted phases of these elements, in the same method. Most of those were relaxed by a learned potential and then loosely by DFT, which in a few left the potential's cell as it was.", "The energies of the metals with a U, and of O₂, F₂ and Cl₂, each have a shift that is fitted to measured formation enthalpies.", "In our tests on fluorides of Cr and Co, the method favoured the metal's higher valence by about 0.2 eV per metal atom, which bears on the energy above the hull.", "The formation energy is relative to hcp Tl, Mn's fitted energy, solid Br₂ and F₂'s fitted energy.", "Our list of phases has no other structure of this formula, so none was compared.", "Its gap is called direct or indirect in the zone of the magnetic cell, which is twice as large as the crystal's primitive cell and folds its bands.", "In our tests on five chlorides and bromides, the gap in r²SCAN with a U was up to 1.5 eV too narrow. We have tested no fluoride, whose gap may be several eV too narrow.", "With spin–orbit coupling a gap in r²SCAN+U+rVV10 is usually too narrow, so it needn't be nearer the real one than the gap without.", "r²SCAN+U+rVV10 can choose the wrong magnetic order, or give one to a crystal that really has none."], "structure": {"cell": {"a": 5.469, "c": 4.019}, "sites": [["Tl", "1a", 0, 0, 0], ["Mn", "1d", 0.5, 0.5, 0.5], ["Br", "2e", 0, 0.5, 0.5], ["F", "1c", 0.5, 0.5, 0]], "relaxed_in": "r²SCAN+U+rVV10 (U = 1.7 eV on Mn)", "before_relaxation": {"source": "a calculated one from the Alexandria database", "space_group": "P4/mmm", "cell": {"a": 5.591, "c": 4.114}, "sites": [["Tl", "1a", 0, 0, 0], ["Mn", "1d", 0.5, 0.5, 0.5], ["Br", "2e", 0, 0.5, 0.5], ["F", "1c", 0.5, 0.5, 0]]}}, "values": {"formation_energy_eV_per_atom": -1.625, "energy_above_hull_meV_per_atom": 28, "band_gap_eV": 2.47, "gap_is_direct": true, "least_direct_gap_eV": 2.47, "density_g_per_cm3": 6.05, "volume_Å3_per_atom": 24.05, "magnetic_order": "antiferromagnetic", "kind_of_order_is_decided_in_this_method": true, "net_moment_μB_per_formula_unit": 0.0, "formation_energy_with_spin_orbit_eV_per_atom": -1.588, "band_gap_with_spin_orbit_eV": 2.14, "dimensions_of_bonding": 3, "is_polar": false, "nearest_neighbours_Å": {"Mn–F": 2.01, "Mn–Br": 2.73, "Tl–Br": 3.39}, "neighbours": {"Tl": "8 Br at 3.39 Å [TlBr₈ cube]", "Mn": "2 F at 2.01 Å (180° apart) and 4 Br at 2.73 Å [MnF₂Br₄ octahedron]", "Br": "2 Mn at 2.73 Å (180° apart) and 4 Tl at 3.39 Å", "F": "2 Mn at 2.01 Å (180° apart)"}, "lowest_mixture_of_other_formulas": [{"formula": "TlMnBr3", "space_group": "Pnma", "share_of_atoms": 0.5, "formation_energy_eV_per_atom": -1.159, "structure_is_by_analogy": true}, {"formula": "MnF2", "space_group": "Pbcn", "share_of_atoms": 0.3, "formation_energy_eV_per_atom": -2.944, "structure_is_from": "the Materials Project"}, {"formula": "TlBr", "space_group": "Pm-3m", "share_of_atoms": 0.2, "formation_energy_eV_per_atom": -0.954, "structure_is_from": "the Materials Project"}], "energy_above_that_mixture_meV_per_atom": 28}, "notes_on_the_results": {"notes": ["Through its 8 Br, Tl shares faces with 2 Tl, edges with 4 Tl and 8 Mn, and corners with 8 Tl. Through its 4 Br and 2 F, Mn shares edges with 8 Tl, and corners with 6 Mn (Mn–F/Br–Mn 180°).", "The MnF₂ in the mixture lies 3 meV per atom below its usual form, which is in space group P4_2/mnm (COD 9007535).", "Occupations of the d shells' natural orbitals, out of 1 for each spin, with U = 1.7 eV on Mn: Mn, majority 1.00 × 3, 0.99, 0.98 and minority 0.10, 0.08, 0.03 × 2, 0.02."]}, "run_times": {"relaxation_and_ground_state": ["The learned potential PET-OMat, first guess at the structure, which DFT may not use (5 atoms): 8 s on 4 vCPUs (AMD EPYC).", "Our DFT code, r²SCAN+U+rVV10 single point, 10 runs (spin-polarised): from 8 s (5 atoms, 72 k-points) to 13 s (10 atoms, 48 k-points, light settings) on 4 vCPUs (Intel Xeon), summing to 99 s.", "Our DFT code, r²SCAN+U+rVV10 relaxation (5 atoms, 72 k-points, spin-polarised, 6 steps): 19 s on 4 vCPUs (Intel Xeon).", "Our DFT code, r²SCAN+U+rVV10 relaxation, 2 runs (spin-polarised, 4 steps): 10 s (5 atoms, 300 k-points) and 10 s (10 atoms, 192 k-points) on 16 vCPUs (Intel Xeon).", "Our DFT code, r²SCAN+U+rVV10 single point with band energies (10 atoms, 192 k-points, bands at 34 k-points, spin-polarised): 11 s on 16 vCPUs (Intel Xeon).", "Our DFT code, r²SCAN+U+rVV10 single point with band energies, 2 runs (10 atoms, spin-polarised): 13 s (3×3×3 k-mesh, bands at 8 k-points) and 23 s (192 k-points, bands at 3 k-points) on 4 vCPUs (Intel Xeon).", "Our DFT code, r²SCAN+U+rVV10+SOC single point with band energies, 2 runs (10 atoms, 3×3×3 k-mesh): 12 s (bands at 8 k-points) and 19 s (with a search for the band edges over many further k-points) on 16 vCPUs (Intel Xeon).", "Together these used 27 vCPU-minutes."]}}